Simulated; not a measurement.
{"material": "amorphous La₃₆Ge₉Te₅₅ oxide", "family": "optical oxide films and glasses", "design": {"base": "Te", "second": "La", "second_percent": 36, "third": "Ge", "third_percent": 9, "fourth": null, "fourth_percent": 0}, "nominal_atomic_percent": {"Ge": 3.19, "La": 12.77, "O": 64.54, "Te": 19.5}, "method": "One cell of this glass, which learned potentials quenched from the melt and DFT then relaxed. One cell's values scatter about the glass's. Springs kept the hot anions from pairing. So fast a quench leaves more disorder than a real glass has, and the composition may really crystallise or unmix. VASP then calculated the cells in r²SCAN+rVV10 at one k-point, without spin. A cell counts as relaxed if no force is over 0.15 eV/Å. A learned potential proposes how the ions follow a strain or a field, and directions in which it slides are pinned. That can leave one cell's modulus a fifth too high. The moduli are Voigt's averages, an upper bound. Neighbours are counted within 1.32 times the cation's usual distance to its three nearest anions, and their means are over the cations. The mean bond length averages each kind of bond's median. The formation energy is from the elements' crystals and molecules, whose runs had their own cutoff and k-meshes, with no correction. The electrons' responses are plain r²SCAN's. The spectrum is of independent electrons on a finer mesh, with the empty bands raised by HSE06's shift. Tauc's line is fitted where α is 30,000 to 200,000 per cm, and no gap is given where it ends well below the cells' lowest transitions. The index is at 633 nm, from ε∞ in a finite field, with that spectrum's dispersion.", "check_against_measurements": {"summary": "Against measurements on dense films and bulk glasses of oxides and oxynitrides, this method's mean error, and its root-mean-square error in a change, were: density 1% low and 5% (45 cases); Young's modulus 18% low and 21% (29 cases); index 1% high and 3% (34 cases); dielectric constant κ 3% low and 37% (76 cases); Tauc gap 13% low and 23% (31 cases, and 1 with no value). Over amorphous materials of all sorts, they were 1% high and 2% for 50 bond lengths, and 1% high and 13% for 53 coordination numbers. No formation energy or thermal conductivity was compared.", "properties": {"density": {"bar": "met", "least_change_taken_as_resolved": "12%"}, "Young's modulus": {"bar": "missed, with an error in a change of 21% (23% among films), against a bar of 11% and 64% for predicting no change", "least_change_taken_as_resolved": "26%"}, "refractive index": {"bar": "missed, with an error in a change of 4.1% among films, against a bar of 3.5% and 19% for predicting no change", "least_change_taken_as_resolved": "7%"}, "dielectric constant κ": {"bar": "missed, with an error in a change of 37% (45% among films), against a bar of 15% and 90% for predicting no change", "least_change_taken_as_resolved": "57%"}, "Tauc gap": {"bar": "missed, with an error in a change of 23%, against a bar of 9% and 39% for predicting no change", "least_change_taken_as_resolved": "26%"}, "mean bond length": {"bar": "missed, with an error in a change of 2.7% among films, against a bar of 2% and 22% for predicting no change", "least_change_taken_as_resolved": "4%"}, "mean coordination number": {"bar": "missed, with an error in a change of 13% (15% among films), against a bar of 10% and 69% for predicting no change", "least_change_taken_as_resolved": "17%"}}}, "known_limit": "In the comparison with measurements, five of nine films with much La or Zr had a calculated κ of 1.6 to 1.8 times the measured one, though two of LaLuO₃ had a third too little. So a rise in κ that comes from adding either may not be real.", "atoms_in_the_cell": {"Ge": 3, "La": 12, "O": 62, "Te": 19}, "density_g_per_cm3": 5.339, "youngs_modulus_gpa": 41.637, "mean_coordination": 4.941, "mean_bond_length_angstrom": 2.241, "formation_energy_ev_per_atom": -2.082, "static_dielectric_constant": 16.038, "refractive_index": 1.99, "tauc_gap_ev": 3.868, "bulk_modulus_gpa": 32.608, "shear_modulus_gpa": 16.174, "electronic_dielectric_constant": 3.787, "hse06_gap_between_levels_at_gamma_ev": 4.218, "failures": [], "structure_from_the_learned_potential": {"cubic_cell_side_angstrom": 11.821, "positions_angstrom": {"Ge": [[9.898, 1.132, 4.899], [7.434, 4.702, 8.037], [1.467, 1.875, 1.603]], "La": [[1.59, 7.66, 8.337], [7.427, 1.567, 10.387], [10.351, 7.548, 0.665], [5.508, 2.143, 2.225], [10.946, 0.309, 10.868], [2.21, 3.13, 7.874], [4.531, 7.677, 1.003], [4.973, 4.679, 10.24], [1.691, 1.255, 4.678], [11.496, 10.569, 2.799], [8.145, 4.684, 4.277], [5.75, 2.408, 6.511]], "O": [[3.157, 5.845, 11.523], [11.147, 6.918, 8.265], [3.768, 4.043, 2.593], [6.434, 5.923, 8.766], [2.746, 7.225, 2.501], [2.909, 3.099, 10.208], [6.927, 3.104, 8.596], [5.669, 6.848, 3.016], [1.444, 5.573, 4.323], [1.35, 0.187, 2.031], [9.146, 5.107, 8.078], [9.305, 6.918, 10.433], [1.219, 2.854, 2.975], [9.614, 2.359, 11.338], [4.358, 4.467, 7.741], [10.448, 4.794, 0.745], [11.573, 9.836, 0.304], [0.087, 2.061, 8.876], [0.698, 8.246, 6.006], [8.911, 6.664, 2.669], [3.972, 9.378, 10.919], [2.886, 6.542, 6.603], [10.416, 5.412, 4.791], [7.08, 4.507, 6.352], [4.795, 0.008, 6.302], [0.032, 7.478, 2.574], [7.458, 1.253, 1.053], [5.788, 5.831, 0.368], [5.862, 11.52, 10.234], [3.728, 0.576, 3.511], [4.94, 11.768, 1.208], [10.011, 0.176, 1.497], [3.363, 3.064, 5.397], [10.721, 0.964, 6.504], [1.578, 10.476, 4.422], [7.556, 7.151, 4.988], [7.516, 0.797, 6.715], [0.987, 9.496, 9.652], [6.452, 9.012, 0.075], [1.533, 11.713, 11.05], [4.008, 6.961, 9.031], [4.189, 1.606, 8.422], [7.455, 4.055, 1.942], [5.781, 3.613, 4.284], [7.424, 4.147, 10.945], [9.077, 2.602, 4.654], [7.387, 9.153, 3.474], [6.47, 0.917, 4.157], [8.644, 11.235, 11.2], [0.529, 6.776, 11.22], [1.588, 5.207, 9.177], [0.15, 2.264, 0.44], [4.805, 9.484, 3.013], [8.953, 11.444, 4.617], [0.444, 3.629, 6.212], [3.049, 2.078, 0.841], [9.631, 9.182, 2.261], [2.896, 9.617, 6.917], [2.142, 0.733, 6.985], [11.301, 0.754, 3.97], [5.273, 2.44, 11.341], [9.46, 0.874, 9.037]], "Te": [[1.561, 9.854, 11.377], [8.226, 11.346, 1.219], [1.289, 6.091, 2.467], [0.129, 5.462, 5.811], [7.102, 11.441, 5.331], [10.253, 2.982, 1.162], [2.271, 8.906, 5.255], [1.484, 5.115, 11.067], [4.64, 6.344, 7.381], [10.29, 2.149, 7.929], [5.94, 8.145, 4.305], [9.044, 8.12, 3.838], [5.751, 9.64, 10.269], [10.356, 5.738, 9.448], [4.084, 4.522, 4.34], [3.688, 1.481, 10.891], [3.682, 10.949, 2.312], [7.621, 5.33, 0.551], [3.612, 11.62, 7.734]]}}, "structure_relaxed_by_dft": {"cubic_cell_side_angstrom": 11.814, "positions_angstrom": {"Ge": [[9.894, 1.112, 4.862], [7.431, 4.701, 8.031], [1.464, 1.881, 1.596]], "La": [[1.569, 7.644, 8.336], [7.429, 1.59, 10.4], [10.359, 7.528, 0.663], [5.504, 2.127, 2.236], [10.93, 0.307, 10.837], [2.188, 3.128, 7.88], [4.529, 7.656, 1.031], [4.974, 4.69, 10.226], [1.71, 1.238, 4.665], [11.529, 10.527, 2.774], [8.143, 4.672, 4.259], [5.713, 2.411, 6.532]], "O": [[3.17, 5.846, 11.507], [11.133, 6.906, 8.317], [3.732, 4.045, 2.61], [6.423, 5.934, 8.741], [2.722, 7.231, 2.492], [2.917, 3.092, 10.208], [6.899, 3.108, 8.604], [5.624, 6.858, 3.045], [1.418, 5.578, 4.323], [1.388, 0.187, 2.03], [9.145, 5.102, 8.106], [9.304, 6.855, 10.462], [1.18, 2.859, 2.97], [9.607, 2.361, 11.345], [4.343, 4.475, 7.735], [10.464, 4.771, 0.735], [11.574, 9.823, 0.273], [0.066, 2.076, 8.814], [0.725, 8.273, 6.013], [8.896, 6.664, 2.654], [3.939, 9.432, 10.961], [2.862, 6.526, 6.626], [10.398, 5.406, 4.775], [7.104, 4.474, 6.341], [4.818, 11.806, 6.303], [0.03, 7.452, 2.58], [7.455, 1.233, 1.084], [5.804, 5.852, 0.364], [5.84, 11.537, 10.247], [3.734, 0.564, 3.527], [4.862, 11.787, 1.189], [10.018, 0.173, 1.494], [3.342, 3.072, 5.401], [10.678, 0.946, 6.492], [1.625, 10.426, 4.386], [7.549, 7.131, 4.958], [7.523, 0.842, 6.646], [1.078, 9.466, 9.661], [6.413, 9.043, 0.063], [1.523, 11.715, 11.025], [3.996, 6.965, 9.025], [4.175, 1.605, 8.388], [7.402, 4.061, 1.941], [5.747, 3.611, 4.299], [7.413, 4.154, 10.938], [9.119, 2.604, 4.57], [7.398, 9.12, 3.461], [6.467, 0.9, 4.11], [8.639, 11.236, 11.191], [0.537, 6.733, 11.234], [1.577, 5.194, 9.193], [0.145, 2.249, 0.427], [4.837, 9.51, 3.038], [8.917, 11.437, 4.58], [0.429, 3.661, 6.217], [3.046, 2.116, 0.835], [9.647, 9.165, 2.274], [2.926, 9.628, 6.893], [2.156, 0.722, 6.963], [11.321, 0.686, 3.974], [5.271, 2.441, 11.344], [9.442, 0.917, 9.018]], "Te": [[1.589, 9.867, 11.384], [8.243, 11.332, 1.22], [1.288, 6.076, 2.47], [0.107, 5.475, 5.797], [7.088, 11.447, 5.305], [10.263, 2.97, 1.17], [2.305, 8.876, 5.253], [1.508, 5.088, 11.078], [4.619, 6.348, 7.374], [10.261, 2.16, 7.882], [5.953, 8.154, 4.317], [9.048, 8.103, 3.836], [5.701, 9.667, 10.267], [10.357, 5.701, 9.468], [4.065, 4.522, 4.347], [3.694, 1.483, 10.912], [3.677, 10.93, 2.337], [7.612, 5.32, 0.558], [3.617, 11.61, 7.718]]}}, "run_times": ["melt and quench on the learned potential PET-MAD-S 1.6 (with VASP's single points, to correct its pressure), 6 runs (96 to 104 atoms): 5,228 to 7,738 s each on 4 vCPUs (AMD EPYC, Intel Xeon).", "r²SCAN+rVV10 relaxation in VASP, 6 runs (96 to 104 atoms): 769 to 8,176 s each on 16 vCPUs (AMD EPYC, Intel Xeon).", "r²SCAN response to a field in VASP, 4 runs (96 to 104 atoms): 1,338 to 3,126 s each on 16 vCPUs (AMD EPYC, Intel Xeon).", "r²SCAN+rVV10 force constants in VASP, 4 runs (96 to 104 atoms): 1,752 to 3,993 s each on 16 vCPUs (AMD EPYC, Intel Xeon).", "r²SCAN+rVV10 elastic constants in VASP, 6 runs (96 to 104 atoms): 3,212 to 6,155 s each on 16 vCPUs (AMD EPYC, Intel Xeon).", "HSE06 levels in VASP, 4 runs (96 to 104 atoms): 310 to 587 s each on 16 vCPUs (AMD EPYC, Intel Xeon).", "r²SCAN optical spectrum in VASP, 4 runs (96 to 104 atoms): 935 to 1,657 s each on 16 vCPUs (AMD EPYC, Intel Xeon)."]}